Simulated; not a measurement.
{"formula": "Sr2Rh4IrSn3", "space_group": "P-4m2", "property": "relaxed structure and formation energy", "method": {"name": "r²SCAN", "program": "dft", "known_error": "On alloys and other crystals with few anions or none in our tests, it missed measured formation enthalpies by 0.05 eV per atom and volumes by 1.5% on average. Its competing phases and elements may have used any of our builds. Put on one zero, their energies agreed within 0.13 meV per atom in nine of ten, but about one magnetic run in fifty ended in another state."}, "notes": ["A learned potential took the relaxation's first steps, and DFT finished it. No distortion of lower symmetry was looked for, except any that an order of spins or orbitals brings, so the crystal may be unstable against one.", "The values with spin–orbit coupling rest on a further run, with no atom moved. All the others leave it out.", "The hull is built from a list of measured and predicted phases of these elements, in the same method. Most of those were relaxed by a learned potential and then loosely by DFT, which in a few left the potential's cell as it was.", "In our tests the cohesive energies of 22 transition metals missed by 0.4 eV per atom on average, and a compound carries its elements' errors in proportion.", "The states at the Fermi level are averaged over about 0.1 eV.", "A label such as Rh1 counts that element's sites, in the structure's order.", "The formation energy is relative to fcc Sr (ferromagnetic in r²SCAN, unlike the real metal; the moments lower that metal by about 8 meV per Sr atom), fcc Rh, fcc Ir and grey Sn.", "Our list of phases has no other structure of this formula, so none was compared.", "r²SCAN puts grey tin, the reference for Sn, about 0.1 eV per atom too far below white tin, the metal (against the real difference in Mehl et al., arXiv:2010.07168). So a metal's formation energy can be about 0.1 eV too high for each Sn atom, as our fit to measured intermetallics also finds, with a wide scatter. That changes its energy above the hull only where elemental Sn is a competing phase."], "values": {"formation_energy_eV_per_atom": -0.52, "energy_above_hull_meV_per_atom": 67, "cohesive_energy_eV_per_atom": 4.75, "band_gap_eV": 0.0, "states_at_fermi_level_per_eV_per_atom": 0.61, "unenhanced_sommerfeld_coefficient_mJ_per_K2_per_mol_of_atoms": 1.43, "density_g_per_cm3": 8.86, "volume_Å3_per_atom": 21.29, "magnetic_order": "none", "formation_energy_with_spin_orbit_eV_per_atom": -0.522, "band_gap_with_spin_orbit_eV": 0.0, "states_at_fermi_level_with_spin_orbit_per_eV_per_atom": 0.63, "dimensions_of_bonding": 3, "is_polar": false, "nearest_neighbours_Å": {"Rh–Ir": 2.59, "Rh–Sn": 2.59, "Sr–Rh": 3.41}, "neighbours": {"Sr": "8 Rh (4 at 3.41 and 4 at 3.52 Å), 6 Sn (4 at 3.42 and 2 at 3.46 Å) and 2 Ir at 3.46 Å [1 more Sn at 4.11 Å]", "Rh1 and Rh2": "4 Sn at 2.62 Å, 4 Rh at 3.15 Å and 4 Sr at 3.52 Å", "Rh3": "2 Ir at 2.59 Å, 3 Sn (2 at 2.59 and 1 at 2.66 Å) and 4 Sr at 3.41 Å", "Ir": "4 Rh at 2.59 Å, 4 Sn at 3.15 Å and 4 Sr at 3.46 Å [distorted cuboctahedron]", "Sn1": "4 Rh at 2.59 Å, 4 Ir at 3.15 Å and 4 Sr at 3.46 Å [distorted cuboctahedron]", "Sn2": "5 Rh (4 at 2.62 and 1 at 2.66 Å) and 4 Sr at 3.42 Å"}, "lowest_mixture_of_other_formulas": [{"formula": "SrRh3Sn2", "space_group": "P6/mmm", "share_of_atoms": 0.6, "formation_energy_eV_per_atom": -0.601, "structure_is_from": "Alexandria"}, {"formula": "SrRh2Sn2", "space_group": "P4/nmm", "share_of_atoms": 0.25, "formation_energy_eV_per_atom": -0.679, "structure_is_from": "OQMD"}, {"formula": "SrIr2", "space_group": "P4_132", "share_of_atoms": 0.15, "formation_energy_eV_per_atom": -0.379, "structure_is_from": "our own calculations"}], "energy_above_that_mixture_meV_per_atom": 67}, "structure": {"cell": {"a": 4.45, "c": 10.748}, "sites": [["Sr", "2g", 0, 0.5, 0.2532], ["Rh", "1a", 0, 0, 0], ["Rh", "1b", 0.5, 0.5, 0], ["Rh", "2g", 0, 0.5, 0.6238], ["Ir", "1c", 0.5, 0.5, 0.5], ["Sn", "1d", 0, 0, 0.5], ["Sn", "2g", 0, 0.5, 0.8709]], "relaxed_in": "r²SCAN", "before_relaxation": {"source": "a calculated one from the Alexandria database", "space_group": "P-4m2", "cell": {"a": 4.48, "c": 10.841}, "sites": [["Sr", "2g", 0, 0.5, 0.2539], ["Rh", "1a", 0, 0, 0], ["Rh", "1b", 0.5, 0.5, 0], ["Rh", "2g", 0, 0.5, 0.6249], ["Ir", "1c", 0.5, 0.5, 0.5], ["Sn", "1d", 0, 0, 0.5], ["Sn", "2g", 0, 0.5, 0.8702]]}}, "notes_on_the_results": {"notes": ["No lower state came from starting with parallel or opposed spins."]}, "run_times": {"relaxation_and_ground_state": ["The learned potential PET-MAD, first guess at the structure, which DFT may not use (10 atoms): 18 s on 4 vCPUs (AMD EPYC).", "r²SCAN single point, 8 runs: from 10 s (10 atoms, 144 k-points, light settings) to 69 s (20 atoms, 72 k-points, spin-polarised, light settings) on 4 vCPUs (AMD EPYC), summing to 4.1 min.", "r²SCAN single point (20 atoms, 72 k-points, spin-polarised, light settings): 35 s on 16 vCPUs (AMD EPYC).", "r²SCAN relaxation (10 atoms, 196 k-points, 5 steps): 12 s on 16 vCPUs (AMD EPYC).", "r²SCAN single point with band energies (10 atoms, 200 k-points, bands at 121 k-points): 20 s on 16 vCPUs (AMD EPYC).", "r²SCAN single point with density of states (10 atoms, 147 k-points, 1,176-point k-mesh for the density of states): 18 s on 16 vCPUs (AMD EPYC).", "r²SCAN+SOC single point with density of states (10 atoms, 147 k-points, 1,176-point k-mesh for the density of states): 50 s on 16 vCPUs (AMD EPYC).", "Together these used 54 vCPU-minutes."]}}